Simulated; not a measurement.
{"formula": "CoIn3", "space_group": "P4_2/mnm", "property": "surface energy and work function", "of": {"face": "(1 1 1)", "termination": "half a plane of In, with In at 0.20 Å beneath it as cut"}, "method": {"name": "r²SCAN on a slab", "program": "dft", "known_error": "In our r²SCAN tests, work functions were 0.2 eV too low on average and up to 0.7 (37 faces of 16 crystals), and five elements' mean surface energies within 21% of measurement; compounds' are untested."}, "notes": ["The slab has no spin, so any moment that Co would take up at the face is left out.", "The surface stress is rough: in our test on one face of a metal, it went from 0.8 to 1.9 N/m with the mesh and the thickness.", "The cut leaves half of one plane on each side, and a face that ends in a whole plane can have very different values.", "The cut breaks 17.0 In–In (2.97 to 3.16 Å), 12.1 Co–In (2.58 to 2.70 Å) and 1.2 Co–Co (2.94 Å) bonds per nm², for the two new faces together.", "The slab is bare and stoichiometric. A learned potential (PET-OMat) chose its cut and starting positions, from which r²SCAN relaxed it. A reconstruction may have been missed, and no other thickness was tried."], "caution": "The crystal's structure or ground state is in some doubt; see the notes after the results.", "structure": {"cell": {"a": 6.809, "c": 7.073}, "sites": [["Co", "4f", 0.1528, 0.1528, 0], ["In", "4c", 0, 0.5, 0], ["In", "8j", 0.3459, 0.3459, 0.258]], "relaxed_in": "r²SCAN", "starting_structure": "a measured one from the Crystallography Open Database", "slab": {"atoms": 48, "thickness_A": 11.9, "surface_cell": {"a": 9.63, "b": 9.82, "gamma": 60.6}}}, "values": {"surface_energy_J_per_m2": 0.83, "work_function_eV": 4.1, "tensile_surface_stress_averaged_over_directions_N_per_m": 1.7, "outer_atoms_move_out_from_slab_middle_A": {"In": 0.03}}, "ground_state": {"method": "r²SCAN", "program": "dft", "energy_above_hull_meV_per_atom": 0, "magnetic_order": "none"}, "notes_on_the_results": {"notes": ["Another cut of this face gives 0.81 J/m², as the mean of its two sides.", "The remaining notes are on the crystal's structure and ground state.", "Learned potentials relaxed some other structures of this formula and put them higher, and DFT didn't calculate them, so one may still be lower."]}, "run_times": {"this_property": ["The learned potential PET-OMat, first guess at the structure, which DFT may not use (16 atoms): 5 s on 4 vCPUs (AMD EPYC).", "The learned potential PET-OMat, screening and relaxations of candidate slabs, 3 runs (at most 112 atoms): from 69 s (1 face) to 3.8 min (13 faces) on 16 vCPUs, summing to 6.4 min.", "r²SCAN relaxation in a fixed cell, 5 runs (cell with vacuum): from 5.2 min (32 atoms, 36 k-points, 4 steps) to 26 min (64 atoms, 18 k-points, 7 steps) on 16 vCPUs (AMD EPYC), summing to 68 min.", "r²SCAN single point, 9 runs: from 14 s (16 atoms, 640 k-points) to 5.8 min (64 atoms, 32 k-points, cell with vacuum) on 16 vCPUs, summing to 21 min.", "Together these used 25 vCPU-hours.", "These runs were for 5 cuts of its faces together."]}}